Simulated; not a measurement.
{"formula": "MnSnGeO6", "space_group": "P4_2nm", "property": "band gap and magnetic moments under pressure", "method": {"name": "r²SCAN+U (U = 1.7 eV on Mn), from cells of slightly less and more volume with the shape and atoms relaxed, at 0 K", "program": "dft", "known_error": "In our tests of r²SCAN on nine mostly stiff crystals without moments, the gap's dE/d ln V was on average 1.0 eV from the measured one and its dE/dP 7 meV per GPa, though a soft crystal's error per GPa can be many times that, and those tests say nothing of a magnet's slopes."}, "notes": ["The slopes leave out spin–orbit coupling, which can change them.", "The remaining notes are on the crystal's structure and ground state.", "In our tests on oxides, the gap in r²SCAN with a U missed measured ones by 0.5 eV on average, and was about as often too wide as too narrow.", "r²SCAN+U can choose the wrong magnetic order, or give one to a crystal that really has none."], "values": {"gap_slope_with_pressure_meV_per_GPa": 35.5, "gap_slope_with_log_volume_eV": -8.11, "least_direct_gap_slope_with_log_volume_eV": -8.29, "log_moment_slope_with_log_volume": 0.55, "hydrostatic_bulk_modulus_GPa": 228}, "structure": {"cell": {"a": 4.526, "c": 8.97}, "sites": [["Mn", "2a", 0, 0, 0], ["Sn", "2a", 0, 0, 0.3329], ["Ge", "2a", 0, 0, 0.6657], ["O", "4c", 0.1815, 0.1815, 0.8316], ["O", "4c", 0.2003, 0.2003, 0.5096], ["O", "4c", 0.2014, 0.2014, 0.1571]], "relaxed_in": "r²SCAN+U (U = 1.7 eV on Mn)", "starting_structure": "a calculated one from the Alexandria database"}, "ground_state": {"method": "r²SCAN+U", "program": "dft", "energy_above_hull_meV_per_atom": 42, "band_gap_eV": 1.19, "band_gap_with_spin_orbit_eV": 1.19, "magnetic_order": "ferromagnetic"}, "notes_on_the_results": {"notes": ["With 2% less and more volume (steps of 0.02 in ln V), and the shape and atoms relaxed, in the same magnetic order, the pressure changes by +4.81 and −4.32 GPa, which is a bulk modulus of 228 GPa. Each 1% of volume changes a by 0.39% and c by 0.21%.", "The r²SCAN+U gap changes by +164 meV when squeezed and by −160 meV when stretched, so dE/d ln V is −8.11 eV and dE/dP is 35.5 meV per GPa.", "The least direct gap changes by +166 meV when squeezed and by −165 meV when stretched, so its dE/d ln V is −8.29 eV and its dE/dP is 36.3 meV per GPa.", "The integral of the spin density's size, which is 0.38 μB per atom, changes by −1.04% when squeezed and by +1.16% when stretched, so d ln m/d ln V is 0.55. The net moment doesn't change."]}, "run_times": {"this_property": ["r²SCAN+U relaxation in a fixed cell, 5 runs (18 atoms, 192 k-points, spin-polarised): from 18 s (2 steps) to 29 s (5 steps) on 16 vCPUs (AMD EPYC), summing to 2.1 min.", "r²SCAN+U single point with band energies, 3 runs (18 atoms, 192 k-points, bands at 31 k-points, spin-polarised): 17 to 22 s each on 16 vCPUs (AMD EPYC), summing to 57 s.", "Together these used 48 vCPU-minutes."]}}